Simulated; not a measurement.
{"formula": "Te2Se", "space_group": "P6_3mc", "property": "point defect", "of": {"defect": "Cl on Se's site"}, "method": {"name": "r²SCAN+rVV10 supercell at one k-point, searched from several starting structures in PBEsol, corrected for its size, and set against HSE06's band edges", "program": "VASP 6.6.1, with our DFT code for the band edges and the permittivity, and pydefect 0.10.1 for the correction"}, "notes": ["Charges from +1 to −1 were calculated, in a supercell of 48 atoms whose images lie 10.8 Å apart. There, at one mean-value k-point, away from Γ, VASP relaxed twelve defect structures with PBEsol, and then, with r²SCAN+rVV10, the best at each charge that the defect held. A relaxation stops, often at its first step in the second functional, once it is predicted to gain under 4 meV more in the first or 8 meV in the second, and that gain is counted. One that runs out of steps may have up to 50 meV left. The size correction (after Kumagai and Oba) uses a static permittivity of 18 to 194 by axis.", "Only the nearest neighbours are listed, so longer bonds may be left out.", "The remaining notes are on the crystal's structure and ground state.", "Without spin–orbit coupling, a narrow gap in r²SCAN+rVV10 of a compound of Sb, Te, Hg or Tl can be too wide as well as too narrow.", "With spin–orbit coupling a gap in r²SCAN+rVV10 is usually too narrow, so it needn't be nearer the real one than the gap without."], "caution": "Some of these results are doubtful; see the notes after them.", "values": {"host_band_gap_eV": 0.8, "stable_charges": [1, 0], "transition_levels": [{"charges": "+1/0", "above_valence_band_eV": 0.8, "below_conduction_band_eV": 0.0, "kind": "shallow donor"}], "formation_energy_with_fermi_level_at_valence_band_top_eV": {"+1": -0.28, "0": 0.52, "-1": 1.65}, "formation_energy_with_fermi_level_in_mid_gap_eV": 0.12, "growth_for_these_energies": {"favours_the_defect": "most", "chemical_potentials_from_elements_at_0_K_eV": {"Cl": -1.2, "Se": -0.03}, "in_equilibrium_with": ["the phases into which the crystal would decompose, in its place", "Cl₂ gas at 1000 K and 1 bar", "elemental Te", "solid TeSe from the Materials Project"]}}, "structure": {"cell": {"a": 4.07, "c": 12.738}, "sites": [["Te", "2a", 0, 0, 0], ["Te", "2b", "1/3", "2/3", 0.1472], ["Se", "2b", "1/3", "2/3", 0.7738]], "relaxed_in": "r²SCAN+rVV10", "starting_structure": "a calculated one from the Open Quantum Materials Database"}, "ground_state": {"method": "r²SCAN+rVV10", "program": "our DFT code", "energy_above_hull_meV_per_atom": 56, "magnetic_order": "none"}, "notes_on_the_results": {"notes": ["Aligned by the mean electrostatic potential, HSE06's valence-band top lies 0.12 eV below r²SCAN+rVV10's, and its conduction-band bottom 0.07 eV above r²SCAN+rVV10's, whose gap is 0.60 eV with the supercell's settings. These values leave out spin–orbit coupling, which narrows the ground state's gap by 0.31 eV. Unless it is said below, a deep level stays put while those edges move, so its depth changes by that edge's shift.", "The level (+1/0) is shallow: no deeper state of its electron was found by a search that began in PBEsol, and a hydrogen-like model with a calculated band mass of 0.17 free-electron masses binds it by under 0.01 eV. No negative state was found to be stable in the gap (though the crossing (+1/−1) lies only 0.16 eV inside the conduction band).", "At a charge of +1, it has 3 Te at 2.97 Å, where Se had 3 Te at 2.85 Å.", "At a charge of −1 it or the atoms near it can rearrange, but the best such structure that was found misses being stable by 0.32 eV where it comes nearest: it has 4 Te at 2.94 to 3.59 Å, where Se had 4 Te at 2.85 to 3.72 Å.", "These energies put the crystal 47 meV per atom above its competing phases of other formulas, so it is taken as level with them, which narrows the chemical potentials' range or fixes them.", "Cl₂ is taken as no richer than at 1000 K and 1 bar, and all else is at 0 K. With the Fermi level less than 0.28 eV above the valence-band top its energy is below zero, so it would form until it had pushed the Fermi level back.", "The remaining notes are on the crystal's structure and ground state.", "The crystal's relaxation began in space group Cmc2_1 with 6 atoms in the primitive cell, and ended within 0.03 Å of the higher symmetry of space group P6_3mc.", "The crystal lies 56 meV per atom above another structure of this formula, one from our own calculations in space group C2, whose strongest bonds, judged by their lengths, form chains."], "on_the_method": {"known_error": "Twenty donors' levels were 0.15 eV from measured ones on average, but the seven deeper than 0.1 eV were 0.4 off and the worst 1.4; formation energies were 0.5 eV off for Schottky and Frenkel pairs, nearly all in halides, and a like calculation of neutral oxygen vacancies was 0.8 eV off."}}, "run_times": {"this_property": ["Our DFT code, r²SCAN single point, 2 runs (6 atoms): 11 s (48 k-points) and 18 s (243 k-points) on 4 vCPUs (AMD EPYC).", "Our DFT code, r²SCAN single point with band energies, 4 runs (6 atoms, 128 k-points): from 14 s (bands at 10 k-points) to 35 s (bands at 147 k-points) on 4 vCPUs (AMD EPYC), summing to 93 s.", "Our DFT code, HSE06 single point with band energies (6 atoms, 96 k-points, bands at 9 k-points): 2.6 min on 16 vCPUs (AMD EPYC).", "Our DFT code, r²SCAN single point with band energies (6 atoms, 96 k-points, bands at 4 k-points): 12 s on 4 vCPUs (AMD EPYC).", "Our DFT code, r²SCAN DFPT Γ-point phonons, permittivity and Born charges with their ground state (6 atoms, 243 k-points, 784-point k-mesh for the density and further k-points of its own for the field's response): 1.7 min on 16 vCPUs (AMD EPYC).", "pydefect, finite-size charge corrections, 14 runs: 2 to 3 s each on 4 vCPUs (AMD EPYC), summing to 40 s.", "Its runs, timed or not, include those on the perfect crystal, and any on an element, but not those behind its hull of competing phases."]}}